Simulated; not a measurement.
{"title": "HF breaking the Si–Si back bond of (*Si)(*SiH)₂SiH, with H₂O as the proton's relay, on Si(110), with one H on each top Si atom", "sort": "cleavage of a back bond", "process": "chemical etching, by neutral molecules or atoms in a vacuum, with no ions, light or solvent", "equation": "(*Si)(*SiH)₂SiH + HF(g) + H₂O(g) → (*SiH)₂SiHF + *SiH + H₂O(g)", "notation": "A star marks an atom that is bound to the rest of the solid, a dot a dangling bond, and (g) one molecule or atom in the gas.", "surface": "Si(110), with one H on each top Si atom.", "molecules": ["HF, hydrogen fluoride", "H₂O, water"], "series": [{"series": "A molecule breaks one of a surface atom's bonds (the proton's relay: H₂O; the surface: Si(110), with one H on each top Si atom; the site: 1; the bond: to *Si (a back bond); the atom's end groups: H; the atom's bonds to the solid: 3)", "what_changes": "the etchant", "here": "HF"}, {"series": "A molecule breaks one of a surface atom's bonds (the etchant: HF; the surface: Si(110), with one H on each top Si atom; the site: 1; the bond: to *Si (a back bond); the atom's end groups: H; the atom's bonds to the solid: 3)", "what_changes": "the proton's relay", "here": "H₂O"}, {"series": "A molecule breaks one of a surface atom's bonds (the etchant: HF; the proton's relay: H₂O; the surface: Si(110), with one H on each top Si atom; the site: 1; the atom's end groups: H; the atom's bonds to the solid: 3; the kind of bond: one to the solid)", "what_changes": "the bond", "here": "to *Si (a back bond)"}, {"series": "A molecule breaks one of a surface atom's bonds (the etchant: HF; the proton's relay: H₂O; the surface: Si(110), with one H on each top Si atom; the site: 1; the bond: to *Si (a back bond); the atom's bonds to the solid: 3)", "what_changes": "the atom's end groups", "here": "H"}, {"series": "A molecule breaks one of a surface atom's bonds (the etchant: HF; the proton's relay: H₂O; the atom's end groups: H; the atom's bonds to the solid: 3; the kind of bond: one to the solid)", "what_changes": "the surface and its site, and where an atom has unlike bonds the one that breaks", "here": "Si(110), with one H on each top Si atom; site 1; (*Si)(*SiH)₂SiH; bond to *Si (a back bond)"}], "method": {"slab": "The slab was cut from the bulk crystal, with 5 atomic layers and an H-capped back. The lowest layer and its H are held. For this record DFT relaxed all but the 24 held atoms of the slab's 84 (Si₆₀H₂₄), in a periodic cell of 11.53 by 10.87 Å at 90° (1.25 nm²) that is 27.5 Å high. The cell's sides and the held atoms' places were set beforehand, with our DFT code, another plane-wave PAW code.", "dft": "Plane-wave PAW DFT in VASP 6.6.1, with a cutoff of 500 eV, a 2×2 mesh of k-points shifted from Γ by 0.5 and 0.5 of a step, Gaussian smearing of 0.01 eV and a dipole correction. Each gas is one molecule in a box, at the same cutoff. The PAW datasets are VASP's F_GW_new, H_GW, O_GW_new and Si, whose projectors are applied in real space on slabs. Structures were converged on r²SCAN+rVV10's own forces, to 0.03 eV/Å unless a doubt says otherwise, by our optimiser, in which a learned potential only chooses the next point. Each energy is then a single point from a fresh start, with its total moment held at a whole number. Where a closed shell on a slab had orbitals that polarise easily, or a narrow gap, a start with opposed moments was tried too, and a triplet if that won, if the gap was narrow or, in r²SCAN+rVV10, if one atom had filled and empty levels close together. A molecule with a small gap was tried at other total moments. Other methods began from r²SCAN+rVV10's moments, and on a slab kept an open shell's total. The lowest state is given, and that search can miss a lower one. The values in HSE06-D3(BJ), rev-vdW-DF2 and RPBE are such single points on r²SCAN+rVV10's structures, and not those methods' own minima or saddles. RPBE has no dispersion term, so can put a state that dispersion binds, as it does a large adsorbed molecule, far too high. Short launches in RPBE start each run, seed its spins, and print the charges of r²SCAN+rVV10's orbitals, which they then hold still. Their energies and forces, of which VASP can warn, aren't used. HSE06's exact exchange is on VASP's coarser grid (PRECFOCK = Fast), which by an estimate puts about 1% of such cases off by 0.02 to 0.05 eV, or over 10% of a small value.", "search": "Paths were searched with the potential PET-MAD (PET-MAD-S 1.6, learned from r²SCAN without spin), with D3(BJ) added. From 1 choice of reacting atoms it relaxed 154 poses with the bonds half made, tried to climb from 5 of them to saddles, and drove the bonds from 16 other starts, and found 18 paths, repeats included. 5 of the lowest paths were then tried in DFT. The record gives one that runs downhill from the gas if there is one, and otherwise the lowest, preferring those without side reactions. Each saddle has a negative curvature in DFT, and was followed down on both sides. A lower path, or another reaction altogether, may exist. Any barrier between the gas and the path's start wasn't searched for in DFT. Beside those counts, a second search from 24 new starts, with another learned potential, offered DFT two further paths. The path that is given came from it. The lowest product was also sought by a second search, from new starts.", "clusters": "A value “on a cluster” is the slab's in HSE06-D3(BJ), plus the named method's less HSE06-D3(BJ)'s on H19FOSi7, which is cut from each structure around the reacting atoms, with H on its 13 cut bonds. A gas is its own cluster. Those runs are PySCF's, all-electron and scalar-relativistic (X2C), with density fitting and no counterpoise correction. The functionals are in x2c-TZVPPall with added diffuse functions, and the VV10 and rVV10 terms are evaluated on densities that were converged without them. CCSD(T) is on restricted Hartree–Fock orbitals in x2c-TZVPPall, with a frozen core, and without the empty natural orbitals that MP2 and HSE06 hardly fill. MP2 adds those orbitals and the step to x2c-QZVPPall with diffuse functions, without extrapolating. Whatever the cluster leaves out, such as most of a molecule's binding by dispersion, stays the hybrid's. As a test of the cut, the change from r²SCAN+rVV10 to HSE06-D3(BJ) in the reaction energy differs by 0.06 eV between cluster and slab, or 9% of that value. In six steps of deposition, ωB97M-V's values on a cluster lay a mean 0.07 eV (6%) from its values on the whole slab in our DFT code, mostly binding more, and 0.19 eV (25%) for one adsorption.", "zero_point_terms": "They are harmonic, from the vibrations of 15 atoms at and around the reacting bonds, with all the others held. DFT's are from central differences of 0.03 Å, which soften the turning of an X–H, so that a free H₂'s or HF's reads up to about 200i cm⁻¹. "}, "known_errors": ["Where 17 saddles from the same search were set against experiments, mostly for small molecules on silicon and metals, r²SCAN+rVV10's energy from the gas was off by 0.38 eV on average (70% of their mean size), and too low in 16. Against seven measured activation energies of eliminations from silanes, halodisilanes and germanes in the gas, r²SCAN+rVV10 with zero-point terms was off by 0.18 eV on average (8%), and missed our mark on the changes between like reactions (0.28 eV off, or about 100% of their mean size). On those molecules ωB97M-V (7%) and CCSD(T) (5%) met our marks. The highest step of one atom's removal didn't predict the measured activation energies of eight whole etches of Si and SiO₂, and missed our mark. Three of those, all by halogens or their atoms, had a stage for which no path to a stable product was found, and the other five were off by 0.8 eV on average (about 80%). These checks, and any counts of repeated searches, are from calculations in our DFT code, another code. The quickest 26 of 28 steps that were searched afresh in both codes had the same sort of outcome, though in one a search found only a part of the path. Their r²SCAN+rVV10 barriers and other energies differed by a mean 0.018 eV (under 2%), and by at most 0.05 eV but for two reaction energies (0.13 and 0.28 eV), whose searches probably found different products. The other 2 weren't compared.", "In a random 44 steps with a whole barrier, a harder search from another seed moved that by a mean 0.04 eV (3%), and lowered no highest saddle by over 0.05 eV, but in two it found only a barrier 0.3 or 0.5 eV (5 or 48%) higher. Of eight with a partial or stray path, it lowered one by 1.05 eV (75% of those barriers' mean). Of 11 with no barrier, it gave a saddle in one. ", "Energies are electronic ones, extrapolated to no smearing, with no zero-point, thermal or entropy terms and no spin–orbit coupling. They hold for this slab and coverage, and the slab's size wasn't varied for this case."], "doubts": ["Some of these results are doubtful; see the notes after them."], "reacting_bonds": {"mechanism_searched": "The reacting Si atom gains F, and the Si atom from which it parts gains H. The proton goes by way of H₂O, which takes it and gives up one of its own.", "site_and_mechanism": "by a relay", "bonds_to_form": ["Si49–F85", "O87–H86", "Si46–H88"], "bonds_to_break": ["F85–H86", "O87–H88", "Si49–Si46"]}, "outcome": "One saddle was found on the path.", "values": [{"quantity": "barrier, for a part of the step", "definition": "The energy of the saddle less that of the adsorbed complex. The path itself starts 0.09 eV above the latter, and no barrier between those two was calculated.", "eV": {"r²SCAN+rVV10": 1.77, "CCSD(T) on a cluster": 1.92, "HSE06-D3(BJ)": 1.82, "rev-vdW-DF2": 1.71, "RPBE": 2.1, "ωB97M-V on a cluster": 1.78}, "agreement": "The slab's 3 methods with dispersion span 0.11 eV, or 6% of r²SCAN+rVV10's value.", "zero_point_term_to_add_eV": {"r²SCAN+rVV10": 0.03}}, {"quantity": "saddle's energy from the gas, for a part of the step", "definition": "The energy of the saddle less that of the reactants apart. It's negative where the saddle lies below the gas's level.", "eV": {"r²SCAN+rVV10": 1.05, "CCSD(T) on a cluster": 1.34, "HSE06-D3(BJ)": 1.17, "rev-vdW-DF2": 1.05, "RPBE": 1.83, "ωB97M-V on a cluster": 1.13}, "agreement": "The slab's 3 methods with dispersion agree on the sign, and span 0.12 eV, or 11% of r²SCAN+rVV10's value. RPBE, without dispersion, has the same sign as r²SCAN+rVV10.", "zero_point_term_to_add_eV": {"r²SCAN+rVV10": 0.17}}, {"quantity": "reverse barrier, for a part of the step", "definition": "The energy of the saddle less that of the path's end.", "eV": {"r²SCAN+rVV10": 1.94, "CCSD(T) on a cluster": 2.09, "HSE06-D3(BJ)": 1.8, "rev-vdW-DF2": 1.84, "RPBE": 2.18, "ωB97M-V on a cluster": 1.98}, "agreement": "The slab's 3 methods with dispersion span 0.14 eV, or 7% of r²SCAN+rVV10's value.", "zero_point_term_to_add_eV": {"r²SCAN+rVV10": 0.09}}, {"quantity": "adsorption energy", "definition": "The energy of the adsorbed complex less that of the reactants apart. It's negative where the gas binds, before it reacts. Only places near the reacting sites were searched.", "eV": {"r²SCAN+rVV10": -0.71, "CCSD(T) on a cluster": -0.58, "HSE06-D3(BJ)": -0.65, "rev-vdW-DF2": -0.66, "RPBE": -0.27, "ωB97M-V on a cluster": -0.65}, "agreement": "The slab's 3 methods with dispersion agree on the sign, and span 0.06 eV, or 8% of r²SCAN+rVV10's value. RPBE, without dispersion, has the same sign as r²SCAN+rVV10.", "zero_point_term_to_add_eV": {"r²SCAN+rVV10": 0.14}}, {"quantity": "reaction energy", "definition": "The energy of the products apart less that of the reactants apart. It's negative where the step releases energy. The surface after was relaxed from this path's end, and may not be in its lowest form.", "eV": {"r²SCAN+rVV10": -0.65, "CCSD(T) on a cluster": -0.56, "HSE06-D3(BJ)": -0.42, "rev-vdW-DF2": -0.58, "RPBE": -0.34, "ωB97M-V on a cluster": -0.64}, "agreement": "The slab's 3 methods with dispersion agree on the sign, and span 0.23 eV, or 35% of r²SCAN+rVV10's value. RPBE, without dispersion, has the same sign as r²SCAN+rVV10.", "zero_point_term_to_add_eV": {"r²SCAN+rVV10": 0.03}}, {"quantity": "reaction energy to the lowest product found", "definition": "The same equation's energy, to the lowest product of a separate search over sites and conformers, which a learned potential proposed and DFT relaxed. No path to that product was calculated. This case's series take this value. Its route or site: by a relay. In it Si46 is bonded to H88, Si28, Si39 and Si37; Si49 is bonded to H73, F85, Si56 and Si58; F85 is bonded to Si49; H88 is bonded to Si46.", "eV": {"r²SCAN+rVV10": -0.7, "HSE06-D3(BJ)": -0.5, "rev-vdW-DF2": -0.64, "RPBE": -0.41}, "agreement": "The slab's 3 methods with dispersion agree on the sign, and span 0.20 eV, or 29% of r²SCAN+rVV10's value. RPBE, without dispersion, has the same sign as r²SCAN+rVV10."}, {"quantity": "reaction energy before anything leaves", "definition": "The energy of the path's end less that of the reactants apart.", "eV": {"r²SCAN+rVV10": -0.88, "CCSD(T) on a cluster": -0.75, "HSE06-D3(BJ)": -0.63, "rev-vdW-DF2": -0.79, "RPBE": -0.35, "ωB97M-V on a cluster": -0.84}, "agreement": "The slab's 3 methods with dispersion agree on the sign, and span 0.25 eV, or 28% of r²SCAN+rVV10's value. RPBE, without dispersion, has the same sign as r²SCAN+rVV10.", "zero_point_term_to_add_eV": {"r²SCAN+rVV10": 0.08}}, {"quantity": "desorption energy of what leaves", "definition": "The energy of the products apart less that of the path's end. It includes the surface's relaxation afterwards, and no barrier to it was searched for.", "eV": {"r²SCAN+rVV10": 0.23, "CCSD(T) on a cluster": 0.2, "HSE06-D3(BJ)": 0.21, "rev-vdW-DF2": 0.21, "RPBE": 0.01, "ωB97M-V on a cluster": 0.2}, "agreement": "The slab's 3 methods with dispersion agree on the sign, and span 0.02 eV, or 9% of r²SCAN+rVV10's value.", "zero_point_term_to_add_eV": {"r²SCAN+rVV10": -0.05}}], "notes": ["Where two minima follow each other on the path, the saddle between them wasn't located. They can differ in conformation or in bonding.", "No rate is given, since the barrier or the vibrations that were calculated don't support one."], "states": {"about": "All of these are r²SCAN+rVV10's, unless a key names another method. An atom's number is its place in the cell, and a bonded neighbour is any atom within about 1.3 times the sum of the covalent radii, which at a saddle can be a mere contact. Energies count from the surface before the step, with any arriving gas far away. An imaginary wavenumber is from DFT's curvature along a direction that the optimiser's model gave, so its size is roughly a lower limit. Stiff vibrations are the harmonic ones above 1300 cm⁻¹, of the atoms around the reacting bonds alone. A slab's gap and edges are those of the whole thin slab at its k-points, surface states and underside included, so they aren't the material's own. Those points omit Γ, so they can overstate even the slab's gap, and serve only to compare states. Where a molecule has no bound empty level, its LUMO is a state of its box. The dipole is the whole cell's, and is positive where its positive end is on top. Bader's charges are left out where their basins were doubtful, and on a slab with covalent bonds between like atoms, where their signs can mislead. Hirshfeld's are on another scale, and are usually several times smaller. ", "in_order": [{"state": "the surface before the step", "is": "a minimum", "lengths_Å": {"Si49–Si46": 2.35}, "stiff_vibrations_per_cm": [2145, 2146, 2150], "bonded_neighbours_Å": {"Si46": "Si49 2.35, Si28 2.35, Si37 2.35, Si39 2.35", "Si49": "H73 1.49, Si56 2.34, Si58 2.34, Si46 2.35"}, "hirshfeld_charges_e": {"Si46": 0.0, "Si49": 0.07}, "gap_eV": {"r²SCAN+rVV10": 2.07, "HSE06-D3(BJ)": 2.51}, "band_edges_from_the_vacuum_eV": {"r²SCAN+rVV10": {"highest_filled": -5.31, "lowest_empty": -3.23}, "HSE06-D3(BJ)": {"highest_filled": -5.54, "lowest_empty": -3.03}}, "dipole_e_Å": 0.0}, {"state": "the first arriving gas", "is": "a molecule of HF", "lengths_Å": {"F85–H86": 0.92}, "stiff_vibrations_per_cm": [4055], "bonded_neighbours_Å": {"F85": "H86 0.92", "H86": "F85 0.92"}, "hirshfeld_charges_e": {"F85": -0.22, "H86": 0.22}, "homo_lumo_gap_eV": {"r²SCAN+rVV10": 9.72, "HSE06-D3(BJ)": 10.73}}, {"state": "the second arriving gas", "is": "a molecule of H₂O", "lengths_Å": {"O87–H88": 0.96}, "stiff_vibrations_per_cm": [1629, 3778, 3882], "bonded_neighbours_Å": {"O87": "H88 0.96, H89 0.96", "H88": "O87 0.96"}, "hirshfeld_charges_e": {"O87": -0.31, "H88": 0.15}, "homo_lumo_gap_eV": {"r²SCAN+rVV10": 7.19, "HSE06-D3(BJ)": 7.95}}, {"state": "the adsorbed complex", "is": "a minimum off the path, the lowest that was found with the gas whole, which may lie at another site", "energy_eV": -0.71, "lengths_Å": {"O87–H86": 1.62, "F85–H86": 0.95, "O87–H88": 0.96, "H89–H77": 1.92, "F85–Si49": 3.23}, "stiff_vibrations_per_cm": [1629, 2164, 2168, 2172, 3341, 3688, 3817], "bonded_neighbours_Å": {"Si49": "H73 1.49, Si58 2.34, Si56 2.35, Si46 2.35", "H77": "Si53 1.50", "F85": "H86 0.95", "H86": "F85 0.95", "O87": "H88 0.96, H89 0.97", "H88": "O87 0.96", "H89": "O87 0.97"}, "hirshfeld_charges_e": {"Si49": 0.07, "H77": -0.07, "F85": -0.24, "H86": 0.12, "O87": -0.21, "H88": 0.17, "H89": 0.14}, "gap_eV": {"r²SCAN+rVV10": 2.07, "HSE06-D3(BJ)": 2.51}, "dipole_e_Å": -0.2}, {"state": "the path's start", "is": "a minimum", "energy_eV": -0.63, "lengths_Å": {"Si49–F85": 3.91, "O87–H86": 1.63, "Si46–H88": 6.38, "F85–H86": 0.95, "O87–H88": 0.96, "Si49–Si46": 2.35}}, {"state": "intermediate 1", "is": "a minimum", "energy_eV": 0.84, "lengths_Å": {"Si49–F85": 1.67, "O87–H86": 1.01, "Si46–H88": 3.99, "F85–H86": 1.44, "O87–H88": 1.02, "Si49–Si46": 3.58}}, {"state": "the saddle", "is": "a saddle", "energy_eV": 1.05, "lengths_Å": {"Si49–F85": 1.68, "O87–H86": 1.02, "Si46–H88": 2.78, "F85–H86": 1.41, "O87–H88": 0.99, "Si49–Si46": 3.87}, "angles_deg": {"H86–F85–Si49": 127, "Si46–Si49–F85": 88, "F85–H86–O87": 168, "H88–O87–H86": 105, "O87–H88–Si46": 134, "Si49–Si46–H88": 64}, "imaginary_wavenumber_per_cm": 314, "stiff_vibrations_per_cm": [1587, 1676, 2108, 2111, 2165, 2682, 2834, 3302], "bonded_neighbours_Å": {"Si46": "Si37 2.37, Si39 2.37, Si28 2.38", "Si49": "H73 1.49, F85 1.68, Si58 2.35, Si56 2.35", "F85": "Si49 1.68", "H86": "O87 1.02", "O87": "H88 0.99, H89 1.02, H86 1.02", "H88": "O87 0.99"}, "hirshfeld_charges_e": {"Si46": -0.13, "Si49": 0.23, "F85": -0.14, "H86": 0.15, "O87": -0.08, "H88": 0.15}, "gap_eV": {"r²SCAN+rVV10": 1.84, "HSE06-D3(BJ)": 2.26}, "dipole_e_Å": 0.34}, {"state": "the path's end", "is": "a minimum", "energy_eV": -0.88, "lengths_Å": {"Si49–F85": 1.63, "O87–H86": 0.97, "Si46–H88": 1.49, "F85–H86": 2.07, "O87–H88": 4.83, "Si49–Si46": 3.89}, "stiff_vibrations_per_cm": [1642, 2134, 2136, 2159, 2174, 3740, 3847], "bonded_neighbours_Å": {"Si46": "H88 1.49, Si28 2.33, Si39 2.34, Si37 2.34", "Si49": "H73 1.49, F85 1.63, Si58 2.37, Si56 2.37", "F85": "Si49 1.63", "H86": "O87 0.97", "O87": "H89 0.96, H86 0.97", "H88": "Si46 1.49"}, "hirshfeld_charges_e": {"Si46": 0.06, "Si49": 0.26, "F85": -0.17, "H86": 0.12, "O87": -0.29, "H88": -0.09}, "gap_eV": {"r²SCAN+rVV10": 2.11, "HSE06-D3(BJ)": 2.54}, "dipole_e_Å": -0.08}, {"state": "the surface after the step", "is": "a minimum", "lengths_Å": {"Si49–F85": 1.62, "Si46–H88": 1.49, "Si49–Si46": 3.89}, "stiff_vibrations_per_cm": [2134, 2135, 2163, 2179], "bonded_neighbours_Å": {"Si46": "H88 1.49, Si28 2.33, Si39 2.34, Si37 2.34", "Si49": "H73 1.49, F85 1.62, Si58 2.37, Si56 2.37", "F85": "Si49 1.62", "H88": "Si46 1.49"}, "hirshfeld_charges_e": {"Si46": 0.06, "Si49": 0.26, "F85": -0.19, "H88": -0.08}, "gap_eV": {"r²SCAN+rVV10": 2.11, "HSE06-D3(BJ)": 2.54}, "band_edges_from_the_vacuum_eV": {"r²SCAN+rVV10": {"highest_filled": -5.45, "lowest_empty": -3.34}, "HSE06-D3(BJ)": {"highest_filled": -5.68, "lowest_empty": -3.14}}, "dipole_e_Å": -0.08}, {"state": "the leaving gas", "is": "a molecule of H₂O", "lengths_Å": {"O87–H86": 0.96}, "stiff_vibrations_per_cm": [1635, 3781, 3885], "bonded_neighbours_Å": {"H86": "O87 0.96", "O87": "H86 0.96, H89 0.96"}, "hirshfeld_charges_e": {"H86": 0.15, "O87": -0.31}, "homo_lumo_gap_eV": {"r²SCAN+rVV10": 7.2, "HSE06-D3(BJ)": 7.96}}]}, "structures": {"about": "Positions in Å of the reacting groups and the atoms that hold them, with the vacuum along +z. The minima and saddles are r²SCAN+rVV10's. The slab is periodic in its plane, so two bonded atoms may be printed a cell apart.", "the path's start": "Si28 5.77 4.08 11.04; Si37 3.85 1.37 12.96; Si39 7.69 1.37 12.95; Si46 5.77 2.72 12.96; Si49 5.76 4.07 14.88; Si56 3.85 5.42 14.87; Si58 7.68 5.42 14.88; H73 5.76 3.19 16.08; F85 6.22 1.88 18.08; H86 6.21 0.94 18.25; O87 6.20 -0.67 18.48; H88 5.44 -1.10 18.06; H89 6.97 -1.10 18.09", "the saddle": "Si28 5.76 4.02 11.14; Si37 3.92 1.41 12.91; Si39 7.60 1.43 12.91; Si46 5.75 2.88 13.23; Si49 5.79 5.52 16.05; Si56 3.70 5.67 15.00; Si58 7.87 5.70 14.97; H73 5.78 6.64 17.04; F85 5.86 4.26 17.17; H86 5.99 2.88 16.87; O87 5.87 1.90 16.62; H88 5.32 1.92 15.80; H89 6.75 1.47 16.35", "the path's end": "Si28 5.76 4.08 11.00; Si37 3.83 1.34 12.95; Si39 7.70 1.34 12.95; Si46 5.76 2.67 12.86; Si49 5.77 4.92 16.03; Si56 3.74 5.61 15.02; Si58 7.79 5.61 15.01; H73 5.77 5.56 17.38; F85 5.77 3.33 16.37; H86 5.67 1.56 17.44; O87 5.67 0.70 17.89; H88 5.76 3.60 14.02; H89 6.52 0.68 18.34"}, "notes_on_the_results": {"doubts": ["Si49–Si46 and F85–H86 parted between the path's start and intermediate 1, where no saddle was located, so the saddles given are those of other parts of the step.", "Intermediate 1 lies 1.47 eV above the path's start. No path up to it was converged, so a higher saddle may lie there."]}, "run_times": ["search for the step's paths with the learned potential PET-MAD and D3(BJ) (89 atoms): 2,970 s on 16 vCPUs (AMD EPYC).", "starts for a second search with the learned potential PET-MAD and D3(BJ) (89 atoms): 278 s on 8 vCPUs (AMD EPYC).", "searches for saddles and their ends with a learned potential, and not DFT (89 atoms): 165 s on one shared H100.", "single points on a second search's paths with the learned potential PET-MAD and D3(BJ) (89 atoms): 44 s on 4 vCPUs (AMD EPYC).", "search for the lowest product with the learned potential PET-MAD and D3(BJ), 2 runs (86 to 89 atoms): 129 to 199 s each on 16 vCPUs (AMD EPYC).", "first guesses at the step's saddles with the learned potential PET-MAD and D3(BJ) (86 atoms): 152 s on 16 vCPUs (AMD EPYC).", "relaxations with a learned potential, and not DFT (86 atoms): 31 s on one shared H100.", "checks of the proposed structures with the learned potential PET-MAD and D3(BJ) (86 atoms): 25 s on 8 vCPUs (AMD EPYC).", "single points of a molecule or a capped cluster in HSE06-D3(BJ), ωB97M-V, r²SCAN+rVV10, in a triple-zeta basis, in PySCF, 8 runs (2 to 28 atoms): 8 to 400 s each on 8 vCPUs (AMD EPYC, Intel Xeon).", "CCSD(T) of a molecule or a capped cluster in a triple-zeta basis, with MP2 in a quadruple-zeta one, in PySCF, 5 runs (23 to 28 atoms): 494 to 1,817 s each on 16 vCPUs (AMD EPYC, Intel Xeon).", "CCSD(T) of a molecule or a capped cluster in a triple-zeta basis, with MP2 in a quadruple-zeta one, in PySCF, 3 runs (2 to 3 atoms): 6 to 10 s each on 8 vCPUs (AMD EPYC, Intel Xeon)."]}